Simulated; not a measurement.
{"formula": "Ba3Zn5In2O11", "space_group": "F-43m", "property": "Seebeck coefficient against doping and temperature", "of": {"carriers": "holes"}, "method": {"name": "Boltzmann equation at a constant relaxation time, on HSE06's bands with spin–orbit coupling, as our own script fitted them to its levels and r²SCAN's", "program": "The DFT code and BoltzTraP2 26.3.1", "known_error": "In our only tests with gaps over 1 eV in r²SCAN, on three oxides and TiCoSb, whose gaps reach 2.2 eV, it fell short of all 14 measured coefficients, typically by a third."}, "notes": ["BoltzTraP2 interpolated the bands from 52 k-points that symmetry leaves distinct, and misses further points near the edges by about 2 meV.", "Each mass is that of one parabolic band with as many holes and the same conductivity or Seebeck coefficient.", "While one sign of carrier conducts, the coefficient depends on how the relaxation time changes with energy, and not on its length. The second set of values has scattering in proportion to the density of states, which in doped crystals missed measurements by more, nearly always falling short, and sometimes had the wrong sign.", "Doping only moves the Fermi level in the static crystal's bands, which is crude at 10²¹ per cm³. Phonon drag and polarons are left out, and whether the crystal can be so doped or so heated isn't calculated.", "The remaining notes are on the crystal's structure and ground state.", "The gap of an oxide of Zn, Cd, In or tetravalent Sn in r²SCAN is often half the real one."], "caution": "Some of these results are doubtful; see the notes after them.", "values": {"net_doping_per_cm3": [1e+18, 1e+19, 1e+20, 1e+21], "seebeck_coefficient_microvolt_per_K": {"300 K": [778, 580, 381, 181], "600 K": [823, 625, 426, 226], "900 K": [848, 649, 451, 251]}, "seebeck_coefficient_with_scattering_by_density_of_states_microvolt_per_K": {"300 K": [812, 613, 416, 220], "600 K": [836, 638, 439, 235], "900 K": [846, 648, 449, 246]}, "conductivity_over_relaxation_time_1e18_per_ohm_m_s": {"300 K": [0.0058, 0.057, 0.57, 5.3], "600 K": [0.005, 0.05, 0.5, 4.9], "900 K": [0.0045, 0.045, 0.45, 4.4]}, "fermi_level_below_the_valence_band_top_eV": {"300 K": [-0.19, -0.13, -0.07, 0.0], "600 K": [-0.41, -0.29, -0.17, -0.04], "900 K": [-0.64, -0.46, -0.28, -0.09]}, "conductivity_mass_in_electron_masses": {"300 K": [4.9, 4.9, 4.9, 5.3], "600 K": [5.6, 5.6, 5.7, 5.8], "900 K": [6.2, 6.2, 6.2, 6.4]}, "seebeck_mass_in_electron_masses": {"300 K": [9.1, 9.1, 9.0, 8.1], "600 K": [6.4, 6.4, 6.4, 6.0], "900 K": [5.2, 5.2, 5.1, 4.9]}, "highest_power_factor_over_relaxation_time_1e10_W_per_m_K2_s": {"300 K": 18, "600 K": 25, "900 K": 28}, "doping_at_that_power_factor_per_cm3": {"300 K": 9e+20, "600 K": 1e+21, "900 K": 1e+21}, "seebeck_coefficient_at_that_power_factor_microvolt_per_K": {"300 K": 188, "600 K": 226, "900 K": 251}, "gap_of_these_bands_eV": 3.39}, "structure": {"cell": {"a": 13.357}, "sites": [["Ba", "24f", 0.2061, 0, 0], ["Zn", "16e", 0.4169, 0.4169, 0.4169], ["Zn", "24g", 0.0818, 0.25, 0.25], ["In", "16e", 0.6651, 0.6651, 0.6651], ["O", "4a", 0, 0, 0], ["O", "4b", 0.5, 0.5, 0.5], ["O", "16e", 0.1584, 0.1584, 0.1584], ["O", "16e", 0.8315, 0.8315, 0.8315], ["O", "48h", 0.1656, 0.1656, 0.5024]], "relaxed_in": "r²SCAN", "starting_structure": "a measured one from the Crystallography Open Database"}, "ground_state": {"method": "r²SCAN", "program": "dft", "energy_above_hull_meV_per_atom": 0, "magnetic_order": "none"}, "notes_on_the_results": {"notes": ["The bands are r²SCAN's, corrected by a fit to HSE06's own levels at 45 k-points. Near the edges the fit misses a point that is left out of it by about 8 meV, on average.", "The bands have a gap of 3.39 eV, against a gap of 2.28 eV in r²SCAN with spin–orbit coupling.", "Within 0.3 eV of their top, the valence bands have maxima at Γ (one valley, shared by 5 bands of one spin), at L (one valley, in one spin–orbit branch), at Γ (one valley, 0.09 eV lower), at X (3 valleys, 0.19 eV lower) and further off at other points. Near the valence band's top the fit misses one of HSE06's own levels by 45 meV, so a valley there may be only the fit's, and the holes' masses and coefficients may be well off. Valleys with a barrier of under 15 meV between them count as one. Where the coupling parts the spins, a valley that is named for a point may lie beside it.", "The highest power factor is sought among the dopings of 10¹⁷ to 10²¹ per cm³ that give the coefficient the carriers' own sign, and leave the Fermi level within 0.5 eV of the gap. At 600 and 900 K it is still rising at one of those limits."]}, "run_times": {"this_property": ["r²SCAN+SOC single point with band energies, 6 runs (42 atoms, 16 k-points): from 19 s (bands at 4 k-points) to 3.0 min (bands at 41 k-points) on 16 vCPUs, summing to 6.9 min.", "Gaussian-process model of a hybrid's correction to the bands, 4 runs: 1 to 2 s each on 4 vCPUs (Intel Xeon), summing to 5 s.", "HSE06+SOC single point with band energies, 7 runs (42 atoms, 2×2×2 k-mesh, bands at 6 k-points, light settings): 4.6 to 18 min each on 32 vCPUs (Intel Xeon), summing to 50 min.", "BoltzTraP2, band interpolation and Boltzmann transport (42 atoms, 58 bands, 52 irreducible k-points): 7 s on 4 vCPUs (Intel Xeon).", "BoltzTraP2, band interpolation and search for valleys (42 atoms, 58 bands, 52 irreducible k-points): 2 s on 4 vCPUs (Intel Xeon).", "Together these used 29 vCPU-hours."]}}